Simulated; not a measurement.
{"formula": "ErRu2P2", "space_group": "I4/mmm", "property": "relaxed structure and formation energy", "method": {"name": "r²SCAN", "program": "our DFT code", "known_error": "On compounds of trivalent lanthanides with 4f in the core in our tests, it missed measured volumes by 1.5% and five formation enthalpies by 0.1 eV per atom on average. Its competing phases and elements may have used one too. Put on one zero, their energies agreed within 0.13 meV per atom in nine of ten, but about one magnetic run in fifty ended in another state."}, "notes": ["A learned potential took the relaxation's first steps, and DFT finished it. No distortion of lower symmetry was looked for, except any that an order of spins or orbitals brings, so the crystal may be unstable against one.", "The hull is built from a list of measured and predicted phases of these elements, in the same method. Most of those were relaxed by a learned potential and then loosely by DFT, which in a few left the potential's cell as it was.", "The states at the Fermi level are averaged over about 0.1 eV.", "Our list of phases has no other structure of this formula, so none was compared.", "Er is calculated as trivalent, with its 4f electrons held in the core, so their moment and levels are left out. Its PAW file is pslibrary's, regenerated with an added f projector that was set by agreement with VASP."], "values": {"formation_energy_eV_per_atom": -1.134, "energy_above_hull_meV_per_atom": 0, "band_gap_eV": 0.0, "states_at_fermi_level_per_eV_per_atom": 0.36, "unenhanced_sommerfeld_coefficient_mJ_per_K2_per_mol_of_atoms": 0.84, "density_g_per_cm3": 9.37, "volume_Å3_per_atom": 15.29, "magnetic_order_without_4f_moments": "none", "dimensions_of_bonding": 3, "is_polar": false, "nearest_neighbours_Å": {"Ru–P": 2.34, "Er–P": 3.08}, "neighbours": {"Er": "8 P at 3.08 Å and 8 Ru at 3.10 Å [2 more P at 3.55 Å]", "Ru": "4 P at 2.34 Å, 4 Ru at 2.84 Å and 4 Er at 3.10 Å [RuP₄ tetrahedron, angles 105 to 119°]", "P": "4 Ru at 2.34 Å, 1 P at 2.35 Å and 4 Er at 3.08 Å"}, "lowest_mixture_of_other_formulas": [{"formula": "Er5Ru19P12", "space_group": "P-62m", "share_of_atoms": 0.697, "formation_energy_eV_per_atom": -0.942, "structure_is_from": "the Materials Project"}, {"formula": "ErP", "space_group": "Fm-3m", "share_of_atoms": 0.206, "formation_energy_eV_per_atom": -1.86, "structure_is_from": "the Materials Project"}, {"formula": "RuP2", "space_group": "Pnnm", "share_of_atoms": 0.097, "formation_energy_eV_per_atom": -0.69, "structure_is_from": "the Materials Project"}], "energy_above_that_mixture_meV_per_atom": -27}, "structure": {"cell": {"a": 4.023, "c": 9.444}, "sites": [["Er", "2a", 0, 0, 0], ["Ru", "4d", 0, 0.5, 0.25], ["P", "4e", 0, 0, 0.3757]], "relaxed_in": "r²SCAN", "before_relaxation": {"source": "a calculated one from the Materials Project", "space_group": "I4/mmm", "cell": {"a": 4.028, "c": 9.437}, "sites": [["Er", "2a", 0, 0, 0], ["Ru", "4d", 0, 0.5, 0.25], ["P", "4e", 0, 0, 0.3755]]}}, "notes_on_the_results": {"notes": ["The formation energy is relative to hcp Er (with weak ferromagnetic 5d moments in r²SCAN; another order or stacking of that metal may lie slightly lower), hcp Ru and black P (measured enthalpies start from red P or else from white P, which lies higher).", "The relaxed crystal is itself among the listed phases, one from the Materials Project, and the Materials Project or the COD lists a sample in its space group.", "Formation energies here have false steps from one lanthanide to the next. The energy above the hull mostly cancels these steps. These calculations overstate the lanthanides' contraction. In our r²SCAN tests against measured cells, insulators' volumes were typically 2% too large with Pr or Nd and 1 to 2% too small with Dy to Tm, against 0.5% too large with Y, La or Lu.", "No lower state came from starting with parallel spins."]}, "run_times": {"relaxation_and_ground_state": ["Our DFT code, r²SCAN single point, 5 runs (5 atoms): from 5 s (400 k-points, light settings) to 7 s (1,152 k-points) on 4 vCPUs (AMD EPYC), summing to 31 s.", "Our DFT code, r²SCAN relaxation, 2 runs (5 atoms): 9 s (512 k-points, 6 steps) and 12 s (1,152 k-points, 4 steps) on 4 vCPUs (AMD EPYC).", "Our DFT code, r²SCAN single point with band energies (5 atoms, 600 k-points, bands at 284 k-points): 8 s on 4 vCPUs (AMD EPYC).", "Together these used 4.0 vCPU-minutes."]}}